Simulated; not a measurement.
{"material": "amorphous Al₇₅Sr₂₅ oxide", "nominal_atomic_percent": {"Al": 31.58, "O": 57.89, "Sr": 10.53}, "how_its_cells_were_made": "The learned potential PET-MAD-S 1.6 cooled 6 melts of about 101 atoms (starting temperature 3300 to 3900 K) at 73 to 87 K/ps, with its pressure corrected to DFT's, to 45% of their starting temperature, and then to 300 K in a few ps. VASP, in r²SCAN+rVV10 without spin, then relaxed each glass's atoms and volume at 0 K. Springs kept the hot anions from pairing. So fast a quench leaves more disorder than a real glass has, and the composition may really crystallise or unmix.", "cell": "Number 2 of 6. One cell's values scatter about the glass's.", "atoms_in_the_cell": {"Al": 32, "O": 58, "Sr": 10}, "structure": {"method": "A learned potential's quench, last relaxed in r²SCAN+rVV10 by our DFT code.", "cubic_cell_side_angstrom": 10.808, "positions_angstrom": {"Al": [[7.31, 6.06, 7.52], [6.8, 9.06, 7.67], [0.76, 8.1, 10.24], [2.86, 3.19, 3.82], [7.81, 6.06, 1.53], [9.54, 8.96, 1.63], [4.6, 7.14, 6.33], [3.59, 1.44, 5.66], [0.86, 4.92, 0.17], [2.5, 2.46, 9.64], [6.28, 0.25, 4.77], [6.29, 4.69, 10.18], [1.42, 0.39, 3.4], [3.67, 1.39, 1.47], [6.77, 0.27, 1.88], [8.37, 7.39, 10.07], [0.29, 8.16, 3.99], [4.66, 10.3, 6.69], [4.34, 4.94, 8.48], [1.63, 10.41, 0.48], [5.95, 2.89, 2.3], [3.81, 4.39, 0.79], [9.77, 5.89, 5.65], [0.6, 5.18, 3.22], [9.48, 9.77, 8.47], [0.99, 1.03, 7.14], [5.2, 5.74, 3.21], [2.48, 6.97, 1.76], [8.23, 3.07, 0.71], [10.38, 5.9, 8.47], [7.62, 10.17, 10.4], [0.29, 2.24, 1.26]], "O": [[3.7, 3.34, 8.48], [10.65, 7.45, 5.54], [1.72, 4.4, 4.24], [1.3, 1.34, 0.13], [0.39, 9.23, 1.06], [2.05, 9.32, 9.94], [2.56, 0.08, 2.0], [7.17, 6.12, 10.67], [1.35, 6.61, 0.43], [1.26, 2.27, 8.37], [4.5, 0.17, 4.81], [6.58, 6.63, 2.6], [9.9, 5.21, 4.05], [0.05, 10.43, 7.66], [6.09, 10.7, 0.25], [0.08, 1.33, 2.75], [2.33, 1.56, 4.28], [8.95, 7.36, 1.03], [3.74, 1.52, 10.54], [9.8, 8.61, 9.79], [8.0, 5.73, 5.95], [9.71, 2.35, 0.29], [5.32, 9.89, 8.3], [0.79, 7.12, 8.71], [8.52, 9.07, 7.2], [3.67, 5.97, 7.24], [3.8, 3.18, 5.32], [5.51, 3.79, 0.83], [4.9, 6.73, 4.65], [5.07, 1.32, 6.8], [6.4, 9.78, 6.0], [10.49, 4.74, 9.75], [2.6, 0.4, 6.74], [0.49, 4.12, 1.74], [10.63, 1.75, 6.04], [3.46, 8.31, 1.52], [6.18, 7.39, 7.2], [8.36, 10.17, 1.18], [3.28, 3.03, 2.1], [8.3, 4.43, 1.78], [8.41, 0.25, 9.12], [2.32, 4.0, 10.63], [1.22, 6.9, 3.07], [8.68, 6.44, 8.57], [9.55, 8.74, 3.38], [4.55, 5.44, 10.15], [10.48, 5.01, 6.98], [7.19, 8.63, 9.57], [7.45, 1.54, 4.94], [6.17, 4.84, 8.2], [6.66, 10.07, 3.34], [1.22, 9.65, 4.24], [5.73, 4.08, 3.55], [5.19, 1.28, 2.33], [3.7, 5.66, 2.1], [7.48, 1.99, 1.94], [7.41, 3.29, 9.97], [3.85, 8.71, 6.26]], "Sr": [[6.08, 3.4, 5.89], [9.22, 2.86, 3.88], [1.92, 4.15, 6.69], [4.62, 8.61, 10.29], [9.37, 10.61, 5.43], [7.39, 7.9, 4.5], [9.62, 2.6, 8.72], [1.62, 8.66, 7.08], [5.63, 1.5, 9.13], [3.92, 9.07, 3.67]]}}, "density": {"method": "The volume that VASP's r²SCAN+rVV10 gave after the learned potential's quench.", "known_error": "It was 4% from the measured density (root mean square) in 45 oxide glasses and dense films.", "g_per_cm3": 3.51}, "thermal_conductivity": {"method": "Calculated by the harmonic theory of Allen and Feldman, in r²SCAN+rVV10 without spin, by our plane-wave PAW DFT code. That relaxed the cell's atoms again at its volume, to 0.003 eV/Å, and found its force constants by perturbation theory, at 500 eV and Γ. They were interpolated to 4×4×4 wavevectors, with the long-ranged forces of the Born charges. A mode's diffusivity sums its couplings to the others by the heat flux, and we gave that sum's delta function a Gaussian's standard deviation of 1.3 meV, which is four spacings of the lower half of the modes. The modes have Bose–Einstein statistics, and the structure is frozen at every temperature. Anharmonicity, the long free paths of sound waves, any electrons' heat and a film's interfaces are left out.", "known_error": "It usually reads low, and it failed its check on films. For about 55 bulk oxide glasses at room temperature, it gave a median 0.8 of the measured value, and 0.65 to 1.1 for eight in ten. About a quarter of those were measured as diffusivities, which we multiplied by our own heat capacities. For 19 oxide and nitride films the median was 0.8 too, but that range was 0.5 to 1.6, and it predicted the changes between one laboratory's films no better than assuming none. In–Zn and In–Ga–Zn oxides read 0.45 to 0.75, and no oxide of Hf or Zr could be checked. Other temperatures are nearly unchecked, and the cold values can be much lower still, as Si₃N₄'s was at 100 K.", "at_300_k_w_per_m_k": 0.976, "along_x_y_and_z_at_300_k_w_per_m_k": [0.94, 0.984, 1.0], "by_temperature_w_per_m_k": {"100 K": 0.43, "150 K": 0.634, "200 K": 0.784, "250 K": 0.895, "300 K": 0.976, "400 K": 1.08, "500 K": 1.14, "600 K": 1.18}}, "dielectric_response": {"method": "Perturbation theory in r²SCAN+rVV10 by our DFT code, on a shifted 2×2×2 mesh, with the ions' part from the harmonic modes at Γ. One soft mode can dominate that part in a cell.", "known_error": "These weren't themselves checked against measurements. In 356 oxide cells both constants were a median 2% above those of a method in VASP, whose static constant erred by about 25% against measured oxides. That one was 1.6 to 1.8 times too high for five of nine films with much La or Zr, and only 0.4 to 0.6 of the four highest measured constants, those of Nb₂O₅, SrTa₂O₆, LaLuO₃ and a bismuth borate.", "electronic_dielectric_constant": 2.85, "static_dielectric_constant": 10.4, "mean_born_charges_e": {"Al": 2.62, "O": -1.87, "Sr": 2.45}}, "run_times": ["r²SCAN+rVV10 relaxation, perturbation theory with a field and Allen–Feldman sums in our DFT code (100 atoms): 483 s on 16 vCPUs (AMD EPYC)."]}